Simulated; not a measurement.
{"formula": "MoS2", "space_group": "P6_3/mmc", "property": "point defect", "of": {"defect": "Pd on Mo's site"}, "method": {"name": "HSE06 supercell at one k-point, with the atoms relaxed from where r²SCAN+rVV10 left them after a search in PBEsol, and corrected for its size, with r²SCAN+rVV10's changes of energy in a larger supercell of 114 atoms", "program": "VASP 6.6.1, with our DFT code for the band gap and the permittivities, and pydefect 0.10.1 for the correction", "known_error": "Twelve levels of V to Ni in five semiconductors, none an oxide or halide, lay 0.2 eV too near the valence band on average and up to 0.75; those tests had no larger supercell, no relaxation in the hybrid and no 4d or 5d guest. This method failed a later check on impurities of many sorts, though it would have passed without the cases in Ge. It missed 11 of 52 measured levels, and we allowed at most a fifth. With each missed one put at a band edge, it was off by 17% of the gap on average, and a guess of mid-gap by 24%. That leaves out 54 more, which it hadn't settled or hadn't been run for. Of the 33 in hosts other than Ge it missed 2, and was off by 9%, against that guess's 24%."}, "notes": ["Charges from +2 to −4 were calculated, in a supercell of 54 atoms whose images lie 9.5 Å apart. There, at one mean-value k-point, away from Γ, VASP relaxed 36 defect structures with PBEsol, and then, with r²SCAN+rVV10, the best at each charge that the defect held. A relaxation stops, often at its first step in the second functional, once it is predicted to gain under 4 meV more in the first or 8 meV in the second, and that gain is counted. One that runs out of steps may have up to 50 meV left. The size correction (after Kumagai and Oba) uses a static permittivity of 5.8 to 14.8 by axis.", "Each charge's spin was chosen at a k-point that splits degenerate levels, and in PBEsol unless another came close there, so a higher one may be the true one. Only the nearest neighbours are listed, so longer bonds may be left out."], "caution": "Some of these results are doubtful; see the notes after them.", "structure": {"cell": {"a": 3.173, "c": 12.435}, "sites": [["Mo", "2c", "1/3", "2/3", 0.25], ["S", "4f", "1/3", "2/3", 0.6249]], "relaxed_in": "r²SCAN+rVV10", "starting_structure": "a measured one from the Crystallography Open Database"}, "values": {"host_band_gap_eV": 1.45, "stable_charges": null, "transition_levels": [{"charges": "0/-1", "above_valence_band_eV": 0.62, "below_conduction_band_eV": 0.84}], "capture_of_a_carrier": {"charge_before": 0, "captures": "electron", "zero_phonon_line_eV": 0.84, "relaxation_energy_eV": 0.13, "mean_phonon_energy_meV": 26, "huang_rhys_factor": 5.2, "classical_barrier_to_nonradiative_capture_eV": 0.91, "emission_peak_if_radiative_eV": 0.7, "emission_width_at_300_K_eV": 0.2}}, "ground_state": {"method": "r²SCAN+rVV10", "program": "our DFT code", "energy_above_hull_meV_per_atom": 0, "magnetic_order": "none"}, "notes_on_the_results": {"notes": ["VASP then relaxed the perfect cell and seven of the defect's structures in HSE06, on the same lattice but without dispersion forces. The perfect cell's atoms moved by up to 0.02 Å, which gained 0.19 eV, and the defect's structures were given the same moves beforehand. The valence-band top is the perfect cell's highest level, moved by r²SCAN's step from its k-point to the true top. The gap of 1.45 eV is HSE06's by our DFT code on r²SCAN's structure, less the 0.02 eV by which relaxing narrowed it at the cell's k-point.", "At a charge of −2 it was run only without spin, between two states that have spin. So a lower state there may have been missed, and the level that skips it isn't settled.", "A charge of −3 isn't counted, since its last carriers are probably the band's own, which only so small a cell holds near the defect.", "A carrier is widely spread in the hybrid. In so small a cell its exchange with itself and the size correction then make its level too deep, so that isn't settled.", "With r²SCAN+rVV10, VASP also relaxed the states that are stable or nearly so in a larger supercell, of 114 atoms whose images lie 13.8 Å apart, and corrected them likewise. That changed their energies by +0.21 eV at +1, +0.20 eV at 0, +0.10 eV at −1, +0.12 eV at −2 and +0.38 eV at −3. HSE06 wasn't run in that cell, and its energies at those charges are given the same changes.", "As the Fermi level rises through the gap, the defect's charge seems to go from 0 to −1, then −3. (0/−1) lies 0.62 eV above the valence-band top and 0.84 eV below the conduction-band bottom. (−1/−3) isn't settled, and came out 1.31 eV above the valence-band top and 0.14 eV below the conduction-band bottom. It takes more than one electron at once (negative U), and there the charge −2 lies 0.11 eV higher. No positive state was found to be stable in the gap (though the crossing (+1/0) lies only 0.01 eV inside the valence band).", "Counting from the valence-band top, the study from r²SCAN+rVV10's energies, in HSE06's gap of 1.47 eV on r²SCAN's structure, has (+1/0) at 0.11 eV; (0/−1) at 0.68 eV; (−1/−2) at 1.31 eV.", "At a charge of −3, with one unpaired electron and 89% of the atoms' spin on eight Mo, it has 4 S at 2.30 Å and 2 Mo at 2.75 Å, where Mo had 6 S at 2.39 Å (of which 2 S are now 2.90 to 2.93 Å away), and lies 0.6 Å off the site. At a charge of −1, with one unpaired electron and 52% of the atoms' spin on two Mo, it has 5 S at 2.30 to 2.76 Å and 2 Mo at 2.77 Å, where Mo had 6 S at 2.39 Å (of which 1 S is now 3.02 Å away), and lies 0.6 Å off the site. At a charge of 0, it has 5 S at 2.31 to 2.56 Å and 1 Mo at 2.78 Å, where Mo had 6 S at 2.39 Å (of which 1 S is now 3.13 Å away), and lies 0.5 Å off the site.", "The defect's own relaxation in HSE06 gained 0.02 eV at +2, 0.01 eV at +1, 0.01 eV at 0, 0.01 eV at −1, 0.01 eV at −2 and 0.05 eV at −3. At a charge of −3 a carrier has a wide orbital, which in so small a cell gains up to 0.13 eV too much by exchange with itself, so it may be bound that much less.", "At a charge of 0 the defect can capture an electron from the conduction-band bottom, which frees 0.84 eV. The atoms then move, by 2.5 amu^½ Å in mass-weighted distance, and give 0.13 eV to phonons, so the emission peaks at 0.70 eV. By the forces that set off that motion, the phonons' mean energy is 26 meV, and so the Huang–Rhys factor is 5.2. That makes the band 0.14 eV wide at half its height in the cold, and 0.20 eV at 300 K. The two states' parabolas cross 0.91 eV up, which is the classical barrier to capture without light. Any error in HSE06's gap passes into these energies. Stiff modes rule the phonons' mean energy, so the Huang–Rhys factor is a lower bound. This isn't the light of a transition within Pd's own d or f shells, which wasn't calculated. In our one test, HSE06 put the emission of C in GaN 0.6 eV too low.", "Where Pd has a partly filled d or f shell, its levels are less sure, since its starting structures and spins come from semilocal functionals, and a hybrid too can misplace such a shell. That near the conduction-band bottom, and at so high a charge, (−1/−3) may not lie in the gap at all, given the error of the correction for the cell's size. Not every starting structure settled in the search for a distortion that traps a hole at a charge of −2, so a lower state at a charge of −1 may have been missed.", "In r²SCAN another spin lay about as low at a charge of 0. The hybrid may not have been run with that spin, so such a charge may be more stable than it seems here.", "This defect has no settled list of stable charges in HSE06, so the functionals aren't compared on those, or on whether it has donor or acceptor levels. The one level that can be compared is (0/−1): r²SCAN+rVV10 and HSE06 put it 46% and 43% of the way up their gaps, and differ by 3% of the gap. These results aren't independent: the hybrid starts from r²SCAN+rVV10's structures and spins and tries no other charge, and r²SCAN+rVV10 takes HSE06's band edges. The defect wasn't calculated in DD-RSH-CAM.", "Across a series of dopants on Mo's site in this crystal, r²SCAN+rVV10, HSE06 and DD-RSH-CAM agree on the trend of the levels that all three give as values. Among 20 dopants, 224 pairs of those levels have the same charges and lie at least 5% of the gap apart in some functional, and all three put 224 of these pairs in the same order. That leaves out any level that one of them doesn't settle, on which they may agree less. On whether a dopant can turn positive, negative, both or neither anywhere in the gap, they agree for 19 of the 20 whose stable charges all three give.", "The remaining notes are on the crystal's structure and ground state.", "At its size, the gap in r²SCAN+rVV10 is typically 20 to 40% too narrow, by our tests, and can be under half the real one."]}, "run_times": {"this_property": ["Our DFT code, r²SCAN single point, 2 runs (6 atoms): 4 s (98 k-points) and 9 s (432 k-points) on 4 vCPUs (Intel Xeon).", "Our DFT code, r²SCAN single point with band energies, 4 runs (6 atoms): from 7 s (98 k-points, bands at 8 k-points) to 11 s (98 k-points, bands at 79 k-points) on 4 vCPUs (Intel Xeon), summing to 34 s.", "Our DFT code, HSE06 single point with band energies (6 atoms, 243 k-points, bands at 4 k-points): 47 s on 16 vCPUs (Intel Xeon).", "Our DFT code, r²SCAN DFPT Γ-point phonons, permittivity and Born charges with their ground state (6 atoms, 243 k-points, further k-points of its own for the field's response): 12 s on 16 vCPUs (Intel Xeon).", "pydefect, finite-size charge corrections, 59 runs: 2 to 4 s each on 4 vCPUs, summing to 2.4 min.", "Its runs, timed or not, include those on the perfect crystal, and the semilocal search for the defect's structures."]}}